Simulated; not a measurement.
{"property": "adsorption energy", "adsorbate": "CrO2Cl2", "adsorbate_name": "dichlorodioxochromium", "adsorbate_formula": "Cl2CrO2", "surface": "α-cristobalite SiO₂(101) with 4.9 single silanols per nm²", "series": ["Adsorption of compounds of Cr on α-cristobalite SiO₂(101) with 4.9 single silanols per nm², changing the ligands", "Adsorption of the compounds MO2Cl2 on α-cristobalite SiO₂(101) with 4.9 single silanols per nm², changing the central atom M", "Adsorption of CrO2Cl2 on the metals, nitrides and oxides that meet in selective deposition, changing the surface"], "definition": "The energy of the slab with one adsorbate, less those of the relaxed clean slab and the free adsorbate, so that a negative one means binding. It has no zero-point, thermal or spin–orbit term.", "method": "Plane-wave PAW DFT, with a dipole correction and Gaussian smearing of 0.01 eV, extrapolated to none. r²SCAN+rVV10 relaxed the slabs at a cutoff of 570 eV with the Γ point. rev-vdW-DF2, RPBE-D3, HSE06-D3 and ωB97M-V are self-consistent single points on those structures, at 510 eV (570 for ωB97M-V). D3 is the dftd3 library's, with zero damping for RPBE and Becke–Johnson damping for HSE06. The free adsorbate is in a box, at Γ. The DFT code's cutoffs are the middle of a smooth edge, and its single points have its search for lower electronic states. The slab's runs have no spin, and that with the adsorbate was tested for a magnetic state.", "slab": "The slab was cut from the bulk crystal, with two sheets of tetrahedra. Its lowest layers are held at the bulk's places, and their cut bonds are capped with H. Its top was annealed with the learned potential PET-MAD-S 1.6, and r²SCAN+rVV10 then chose among several forms. Its cell has 64 O, 32 Si and 16 H, and one adsorbate on one side, which is 0.61 per nm².", "search": "The learned potential PET-MAD with D3 and another learned potential proposed poses from 208 starts and 48 further moves. DFT took a few steps in 10 trials, and went on to relax 4. The search was for the whole molecule, and didn't look for its reactions, whose products may lie much lower. Starts were put in contact, so a barrier may lie between the gas and a structure here.", "known_errors": "Against 14 measured energies of small molecules on hydroxylated silica, r²SCAN+rVV10 failed our check. It missed them by 0.51 eV on average (95% of their mean), mostly binding too strongly, and changes between like cases by 0.30 eV (326%). The other methods' errors in the energies were 83% in rev-vdW-DF2, 78% in RPBE-D3, 101% in HSE06-D3 and 93% in ωB97M-V. All but one of those cases set a powder against the best site of a small patch of glass, which has deep hollows and strained Si. They leave out additions across a Si–O bond, by a rule made after the first results. On quartz, the one crystal, r²SCAN+rVV10's error was 5%. None of those adsorbates had Cl or Cr. In 76 adsorptions of molecules on silicon and, less often, its oxide and nitride, mostly weak ones, the mean differences from our values corrected to CCSD(T) were 8% (0.05 eV) for r²SCAN+rVV10, 10% for rev-vdW-DF2, 12% for ωB97M-V, 15% for RPBE-D3 and 17% for HSE06-D3. In 70 random cases, two searches that were at least as thorough as this one differed by over 0.05 eV in five (by up to 1.2 eV, or about 50%), and in a sixth only one of them found a minimum with the molecule whole. So a lower structure is missed in a few per cent or more. In 25 cases, 1.3 to 2 times the area moved the energy by 0.02 eV on average (1%), and 0.19 at most. In 27 cases on nine crystalline faces, a slab half as thick again moved it by 0.01 eV on average (1%) and 0.08 at most, but on rutile TiO₂(110) the thickness moved it by up to 0.3 eV (12%).", "adsorption_energy_eV": {"r²SCAN+rVV10": -0.46, "rev-vdW-DF2": -0.38, "RPBE-D3": -0.41, "HSE06-D3": -0.54, "ωB97M-V": -0.43}, "agreement": "The 5 functionals agree on the sign. They span 0.16 eV, or 35% of r²SCAN+rVV10's value.", "in_r²SCAN+rVV10": {"geometry": {"about": "A bond here is a distance within 0.4 Å of the sum of two covalent radii, or 0.3 Å with H.", "binding": "No atom of it is within bonding distance of the surface. It accepts 1 hydrogen bond.", "hydrogen_bonds_ang": [{"surface O–H···O": 2.1}], "height_of_its_lowest_O_over_the_outermost_O_ang": 0.96, "its_most_changed_bonds_free_and_adsorbed_ang": {"Cr–O": [[1.555, 1.565], [1.555, 1.553]], "Cr–Cl": [[2.108, 2.102], [2.107, 2.101]]}, "largest_move_in_the_slab_but_for_H_ang": {"O": 0.13}, "shortest_distance_to_its_periodic_images_ang": 9.99}, "parts_of_the_energy_eV": {"straining_the_slab": 0.03, "straining_the_adsorbate": 0.0, "joining_the_two_in_those_shapes": -0.49}, "rVV10's_term_within_the_whole_eV": -0.26, "bader_charges_e": {"net_on_the_adsorbate's_atoms": 0.0, "at_its_closest_bonds_before_and_after": {"surface H (which had bonds to 1 O)": [0.62, 0.63], "adsorbate O (which had bonds to 1 Cr)": [-0.6, -0.65]}}, "dipole_of_the_free_adsorbate_debye": 0.86, "shift_of_the_vacuum_level_on_adsorption_eV": -0.03, "vibrations": {"about": "Harmonic and unscaled. The slab is fixed. Modes against the surface are rough, and those under 100 cm⁻¹ aren't listed.", "free_per_cm": [1096, 1085, 524, 491, 373, 277, 236, 227, 145], "adsorbed_per_cm": [1094, 1063, 525, 489, 373, 284, 245, 228, 144], "change_of_zero_point_energy_on_adsorption_eV": 0.01}, "other_relaxed_structures": [{"binding": "No atom of it is within bonding distance of the surface, and it has no ordinary hydrogen bond.", "energy_from_the_same_zero_eV": -0.43}], "structure": {"about": "In Å, from the slab's nearest atom, with z along the outward normal.", "cell_ang": [[12.857, 0.0, 0.0], [-2.052, 12.692, 0.0], [0.0, 0.0, 29.0]], "adsorbate": ["Cr 2.90 1.05 1.45", "O 2.50 0.74 2.92", "O 2.03 0.16 0.49", "Cl 2.50 3.07 1.05", "Cl 4.93 0.61 1.17"], "nearest_atoms_of_the_slab": ["H 0.00 0.00 0.00", "O -0.69 0.51 -0.43", "O 2.06 -1.17 -2.24", "O 3.05 -2.75 -0.47", "O 0.92 2.18 -1.80", "O 5.29 3.39 -0.80", "O 4.65 -1.02 -1.79", "H 6.21 3.36 -0.49", "Si 3.38 -2.02 -1.89", "Si -0.34 1.18 -1.87", "H 0.71 -3.00 -0.43", "O 3.46 2.32 -2.43", "O 5.84 1.32 -2.38", "H 2.45 6.51 -0.47", "O 2.12 4.51 -2.41", "Si 2.00 2.93 -2.74"]}}, "orbital_levels_from_the_vacuum_eV": {"about": "A thin slab's edges differ from a thick crystal's, and may be those of either face. An empty level within 1.2 eV of the vacuum is left out.", "r²SCAN+rVV10": {"clean_slab_over_the_whole_zone": {"highest_filled": -8.31, "lowest_empty": -1.59}, "free_adsorbate": {"highest_filled": -8.65, "lowest_empty": -5.79}, "with_the_adsorbate_on_the_mesh": {"highest_filled": -8.21, "lowest_empty": -5.92, "shares_of_those_on_the_adsorbate": [0.0, 0.99]}}, "HSE06": {"clean_slab_over_the_whole_zone": {"highest_filled": -9.17, "lowest_empty": -1.4}, "free_adsorbate": {"highest_filled": -9.42, "lowest_empty": -5.42}, "with_the_adsorbate_on_the_mesh": {"highest_filled": -9.11, "lowest_empty": -5.54, "shares_of_those_on_the_adsorbate": [0.01, 0.99]}}}, "runs_below": "They are those on the slab with its adsorbate, and any that ran out of memory. The references' had like inputs, and are left out with their warnings. The first steps were stopped after six on purpose, which the DFT code can call a failure.", "run_times": ["relaxations with a learned potential, and not DFT (117 atoms): 20 s on one shared H100.", "search for poses with the learned potential PET-MAD-S 1.6.0 and D3 (117 atoms): 1,200 s on 16 vCPUs (Intel Xeon).", "r²SCAN+rVV10 first steps from several poses in the DFT code, 3 runs (117 atoms): 236 to 382 s each on 8 vCPUs (AMD EPYC, Intel Xeon).", "r²SCAN+rVV10 relaxation, 4 runs (117 atoms): 65 to 205 s each on 8 vCPUs (AMD EPYC, Intel Xeon).", "r²SCAN+rVV10 forces at displaced structures, for vibrations, in the DFT code (117 atoms): 734 s on 8 vCPUs (AMD EPYC).", "r²SCAN+rVV10 single point, 3 runs (117 atoms): 329 to 463 s each on 8 vCPUs (AMD EPYC).", "rev-vdW-DF2 and RPBE single points (117 atoms): 57 s on 8 vCPUs (AMD EPYC).", "HSE06 single point (117 atoms): 15 s on one H200.", "ωB97M-V single point (117 atoms): 19 s on one H200."]}